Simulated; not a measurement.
{"formula": "C14H8Cu2N6O", "space_group": "C2/c", "property": "point defect", "of": {"defect": "O vacancy"}, "method": {"name": "HSE06 supercell at one k-point, with the atoms held where r²SCAN+rVV10 left them after a search in PBEsol, and corrected for its size", "program": "VASP 6.6.1, with our DFT code for the band gap and the permittivities, and pydefect 0.10.1 for the correction", "known_error": "Seven anion vacancies' levels were 0.5 eV from measured ones on average."}, "notes": ["Charges from +2 to −2 were calculated, in a supercell of 124 atoms whose images lie 9.6 Å apart. There, at one mean-value k-point, away from Γ, VASP relaxed 14 defect structures with PBEsol, and then, with r²SCAN+rVV10, the best at each charge that the defect held. A relaxation stops, often at its first step in the second functional, once it is predicted to gain under 4 meV more in the first or 8 meV in the second, and that gain is counted. One that runs out of steps may have up to 50 meV left. The size correction (after Kumagai and Oba) uses a static permittivity of 3.7 to 4.9 by axis.", "The remaining notes are on the crystal's structure and ground state.", "r²SCAN+rVV10 puts Cu's and Ag's filled d levels too high, so such a compound's gap is typically 0.6 to 1.1 eV too narrow, and can close."], "caution": "Some of these results are doubtful; see the notes after them.", "values": {"host_band_gap_eV": 1.84, "stable_charges": [0, -1], "transition_levels": [{"charges": "0/-1", "above_valence_band_eV": 1.28, "below_conduction_band_eV": 0.57}]}, "structure": {"cell": {"a": 9.617, "b": 15.542, "c": 9.269, "beta": 108.59}, "sites": [["Cu", "8f", 0.2116, 0.0508, 0.1653], ["C", "8f", 0.0065, 0.2029, 0.4224], ["C", "8f", 0.0482, 0.289, 0.4387], ["C", "8f", 0.0583, 0.3527, 0.1047], ["C", "8f", 0.1155, 0.2908, 0.7831], ["C", "8f", 0.2055, 0.004, 0.4858], ["C", "8f", 0.2043, 0.3282, 0.1619], ["C", "8f", 0.2361, 0.2408, 0.1701], ["O", "4e", 0, 0.7636, 0.25], ["N", "8f", 0.0754, 0.3713, 0.7713], ["N", "8f", 0.1337, 0.1781, 0.1306], ["N", "8f", 0.2067, 0.026, 0.3654], ["H", "8f", 0.0287, 0.4203, 0.0939], ["H", "8f", 0.0862, 0.1511, 0.4526], ["H", "8f", 0.163, 0.3066, 0.4843], ["H", "8f", 0.209, 0.1244, 0.8036]], "relaxed_in": "r²SCAN+rVV10", "starting_structure": "a measured one from the Crystallography Open Database"}, "ground_state": {"method": "r²SCAN+rVV10", "program": "our DFT code", "energy_above_hull_meV_per_atom": 292, "magnetic_order": "none"}, "notes_on_the_results": {"notes": ["VASP then ran HSE06 on two of the defect's structures and on the perfect cell, with the atoms held. Those are the states that were stable in r²SCAN or might become so, and the hybrid hasn't tested any other charge. The valence-band top is the perfect cell's highest level, moved by r²SCAN's step from its k-point to the true top, and the gap of 1.8 eV is HSE06's by our DFT code.", "As the Fermi level rises through the gap, the defect's charge goes from 0 to −1. (0/−1) lies 1.28 eV above the valence-band top and 0.57 eV below the conduction-band bottom. No positive state was found to be stable in the gap.", "Counting from the valence-band top, the study from r²SCAN+rVV10's energies, in the same gap, has (0/−1) not settled.", "At a charge of 0, its 2 nearest C (at first 1.35 Å away) move about 0.05 Å outwards. At a charge of −1, with one unpaired electron and 44% of the atoms' spin on two C and two N, its 2 nearest C (at first 1.35 Å away) move by under 0.05 Å on average.", "At a charge of 0, HSE06 leaves a force of 1.4 eV/Å, net of any in the perfect cell, on an atom, so that state might gain up to some tenths of an eV by relaxing.", "The remaining notes are on the crystal's structure and ground state.", "Its volume ends 5% smaller than in the measured structure from which it began. The calculation leaves out thermal and zero-point expansion."]}, "run_times": {"this_property": ["Our DFT code, r²SCAN single point, 2 runs (62 atoms): 11 s (18 k-points) and 20 s (4×4×4 k-mesh) on 16 vCPUs (AMD EPYC).", "Our DFT code, r²SCAN single point with band energies, 4 runs (62 atoms): from 13 s (30 k-points, bands at 4 k-points) to 33 s (32 k-points, bands at 78 k-points) on 16 vCPUs (AMD EPYC), summing to 87 s.", "Our DFT code, HSE06 single point with band energies (62 atoms, 3×3×3 k-mesh, bands at 4 k-points): 6.1 min on 32 vCPUs (Intel Xeon).", "Our DFT code, r²SCAN DFPT Γ-point phonons, permittivity and Born charges with their ground state (62 atoms, 32 k-points, further k-points of its own for the field's response): 7.9 min on 16 vCPUs (Intel Xeon).", "pydefect, finite-size charge corrections, 14 runs: 2 to 3 s each on 4 vCPUs, summing to 34 s.", "Its runs, timed or not, include those on the perfect crystal, and the semilocal search for the defect's structures."]}}